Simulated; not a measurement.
{"formula": "Tl3Bi2InTe6", "space_group": "C2/m", "property": "electric field gradients and quadrupole couplings", "method": {"name": "r²SCAN+rVV10", "program": "dft", "known_error": "These runs use's own PAW data, which differ from the ground state's."}, "notes": ["Spin–orbit coupling is left out, which can move the gradients at and beside Tl, Bi, In and Te. In our tests it moved some heavy elements' by next to nothing, and Bi's in Bi₂Se₃ by over half.", "We haven't compared a gradient at Tl1 and Tl2 with measurement, so the known error doesn't cover it.", "The remaining notes are on the crystal's structure and ground state.", "The ground state's two gaps alone don't show whether spin–orbit coupling has inverted the bands.", "Without spin–orbit coupling, the gap in r²SCAN+rVV10 of a compound of Pb, Bi or Po can be far wider than the real one, as it is in PbTe and Bi₂Te₃.", "With spin–orbit coupling a gap in r²SCAN+rVV10 is usually too narrow, unless the bands are inverted, so it needn't be nearer the real one than the gap without."], "caution": "Some of these results are doubtful; see the notes after them.", "structure": {"cell": {"a": 7.713, "b": 13.342, "c": 8.3, "beta": 108.06}, "sites": [["Tl", "2a", 0, 0, 0], ["Tl", "4g", 0, 0.3279, 0], ["Bi", "4h", 0, 0.1658, 0.5], ["In", "2d", 0, 0.5, 0.5], ["Te", "4i", 0.2547, 0, 0.7236], ["Te", "8j", 0.2326, 0.3401, 0.7187]], "relaxed_in": "r²SCAN+rVV10", "starting_structure": "a calculated one from the Alexandria database"}, "values": {"sites": {"Tl1": {"Vzz_1e21_V_per_m2": -6.58, "asymmetry": 0.69}, "Tl2": {"Vzz_1e21_V_per_m2": -5.5, "asymmetry": 0.12}, "Bi": {"Vzz_1e21_V_per_m2": 0.49, "asymmetry": 0.89, "Vzz_axis": "at 52° to its shortest bond (to Te)", "isotope": "209Bi", "quadrupole_coupling_size_MHz": 5.0, "highest_NQR_line_MHz": 0.777}, "In": {"Vzz_1e21_V_per_m2": 1.01, "asymmetry": 0.4, "isotope": "115In", "quadrupole_coupling_size_MHz": 18.8, "highest_NQR_line_MHz": 3.1}, "Te1": {"Vzz_1e21_V_per_m2": -2.6, "asymmetry": 0.41}, "Te2": {"Vzz_1e21_V_per_m2": -2.45, "asymmetry": 0.18}}}, "ground_state": {"method": "r²SCAN+rVV10", "program": "dft", "energy_above_hull_meV_per_atom": 28, "magnetic_order": "none"}, "notes_on_the_results": {"notes": ["The gradients are for atoms at rest. Vzz is the tensor's principal value of largest size. A coupling is the size of eQVzz/h, for the isotope's tabulated quadrupole moment Q (Stone, IAEA, INDC(NDS)-0833, 2021, and for Bi arXiv:2503.19488). A site's number counts its element's sites in the structure's order.", "By Löwdin's projections in the DFT code, Bi's p orbital along the axis of Vzz holds 0.85 electrons, and the two across it 0.85 each on average. These counts move charge from anions to cations, so they compare only between sites with like neighbours, and to about 0.03 electron. In our tests an imbalance of under 0.2 electron followed the gradient poorly.", "Where the asymmetry is near 1, Vzz's sign and axis say little."]}, "run_times": {"this_property": ["r²SCAN+rVV10 single point with electric field gradients (12 atoms, 480 k-points): 54 s on 16 vCPUs (Intel Xeon).", "r²SCAN+rVV10 single point with electric field gradients on a coarser k-mesh as a check (12 atoms, 240 k-points): 87 s on 4 vCPUs (Intel Xeon).", "r²SCAN+rVV10 single point (12 atoms, 100 k-points): 20 s on 16 vCPUs (Intel Xeon).", "Together these used 26 vCPU-minutes."]}}